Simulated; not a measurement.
{"formula": "Mg2Au4ZnSn", "space_group": "R-3m", "property": "Bader charges", "method": {"name": "r²SCAN, with Bader's analysis of the density", "program": "our DFT code", "known_error": "In our tests on over 100 crystals, our DFT code's and VASP's mean charges of an element differed by 0.01 e in the median, and by about 0.3 e at most, in perchlorates, where our DFT code's match a calculation with all the electrons."}, "notes": ["Sites are numbered by element in the order of the structure's list, and are given only where an element's atoms differ by 0.05 e or more.", "A Bader charge is not an oxidation state: in a salt it's usually smaller, and in an alloy it also counts how the atoms share the space.", "Our own script averages the atoms' charges, and gives any maximum of the density on a bond between two like atoms of a non-metal or metalloid to those atoms.", "Electrons between the atoms, as in an electride, count as an atom's unless the density has a maximum there.", "The values leave out spin–orbit coupling."], "values": {"mean_charges_e": {"Mg": 1.64, "Au": -1.06, "Zn": 0.57, "Sn": 0.4}, "charges_of_unlike_sites_e": {"Au1": -1.17, "Au2": -0.96}, "mean_basin_volumes_Å3": {"Mg": 5.7, "Au": 24.9, "Zn": 12.2, "Sn": 20.4}}, "structure": {"cell": {"a": 4.615, "c": 23.376}, "sites": [["Mg", "6c", 0, 0, 0.2513], ["Au", "6c", 0, 0, 0.1155], ["Au", "6c", 0, 0, 0.3678], ["Zn", "3a", 0, 0, 0], ["Sn", "3b", 0, 0, 0.5]], "relaxed_in": "r²SCAN", "starting_structure": "a calculated one from the Alexandria database"}, "ground_state": {"method": "r²SCAN", "program": "our DFT code", "energy_above_hull_meV_per_atom": 61, "magnetic_order": "none"}, "run_times": {"this_property": ["Our DFT code, r²SCAN single point with Bader charges (8 atoms, 784 k-points): 23 s on 4 vCPUs (AMD EPYC)."]}}